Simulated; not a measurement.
{"series": "CH3CH2OH* + N(CH3)2* → HN(CH3)2* + CH3CH2O*, on the clean faces of conductors", "what_changes": "the face", "about": "These values are gathered from the members' own records, and the series may have further members that aren't given here. A pair of members is compared in the methods that have both. The methods disagree on it if two put it in opposite orders, each by more than any stated margin, and it's otherwise too close to tell if one is within that margin. Signs are counted likewise. A percentage is null where the mean size is within the margin. Agreement between methods doesn't show that they're right.", "quantities": [{"quantity": "the reaction's energy, in eV", "methods_and_checks": ["Plane-wave PAW DFT. rev-vdW-DF2 made the structures and vibrations, from starts that learned potentials proposed, and r²SCAN+rVV10, optB88-vdW and RPBE are single points on those structures. optB88-vdW is close kin to rev-vdW-DF2, so their agreement shows little, and RPBE has no dispersion, so it binds large fragments too weakly. A star marks what is adsorbed. Each fragment is alone in its cell on a clean face, where a film that grows is crowded and rough. Energies are electronic, with no zero-point energy unless they say so. Against 9 binding energies of H, O and small molecules on Ru, Rh and Ir, derived from measurements, the mean absolute error was 0.33 eV (29% of the mean size) in rev-vdW-DF2, 0.49 (43%) in r²SCAN+rVV10, 0.33 (29%) in optB88-vdW and 0.29 (25%) in RPBE. In rev-vdW-DF2, all of them were too strong. RPBE's error is mostly that of NH₃ and two alkanes, which it binds too weakly or not at all. In rev-vdW-DF2, 7 differences between them of over 0.2 eV (0.61 on average) were 25% off, and 100% had the right sign. So rev-vdW-DF2 missed our pass mark (0.2 eV and 25%, with differences under 50% off and 85% right in sign). Trends between faces are barely tested. No measured case had a halogen, a precursor or a large ligand, or was on Mo or a compound."], "members": [{"member": "Mo(110)", "rev-vdW-DF2": -0.86, "r²SCAN+rVV10": -0.9, "optB88-vdW": -0.91, "RPBE": -0.93}, {"member": "W(110)", "rev-vdW-DF2": -0.79, "r²SCAN+rVV10": -0.85, "optB88-vdW": -0.82, "RPBE": -0.76}], "agreement": {"margin": 0.05, "all methods but RPBE": {"on_each_member's_sign": {"agree": 2, "disagree": 0}, "on_each_pair's_order": {"agree": 0, "disagree": 0, "too_close_to_tell": 1}}, "all methods": {"on_each_member's_sign": {"agree": 2, "disagree": 0}, "on_each_pair's_order": {"agree": 0, "disagree": 0, "too_close_to_tell": 1}}, "r²SCAN+rVV10 against rev-vdW-DF2": {"on_each_member's_sign": {"agree": 2, "disagree": 0}, "on_each_pair's_order": {"agree": 0, "disagree": 0, "too_close_to_tell": 1}, "mean_difference": -0.05, "mean_absolute_difference_as_percent_of_the_mean_size": 6.1, "mean_absolute_difference_in_changes_between_members_as_percent_of_their_mean_size": 28.6}, "optB88-vdW against rev-vdW-DF2": {"on_each_member's_sign": {"agree": 2, "disagree": 0}, "on_each_pair's_order": {"agree": 1, "disagree": 0}, "mean_difference": -0.04, "mean_absolute_difference_as_percent_of_the_mean_size": 4.8, "mean_absolute_difference_in_changes_between_members_as_percent_of_their_mean_size": 28.6}, "RPBE against rev-vdW-DF2": {"on_each_member's_sign": {"agree": 2, "disagree": 0}, "on_each_pair's_order": {"agree": 1, "disagree": 0}, "mean_difference": -0.02, "mean_absolute_difference_as_percent_of_the_mean_size": 6.1, "mean_absolute_difference_in_changes_between_members_as_percent_of_their_mean_size": 142.9}}}, {"quantity": "the barrier, as the rise from the reactants to the highest of them, the top and the products, in eV", "methods_and_checks": ["Plane-wave PAW DFT. rev-vdW-DF2 made the structures and vibrations, from starts that learned potentials proposed, and r²SCAN+rVV10, optB88-vdW and RPBE are single points on those structures. optB88-vdW is close kin to rev-vdW-DF2, so their agreement shows little, and RPBE has no dispersion, so it binds large fragments too weakly. A star marks what is adsorbed. Each fragment is alone in its cell on a clean face, where a film that grows is crowded and rough. Energies are electronic, with no zero-point energy unless they say so. Against 15 barriers of small molecules on Ru, Rh, Ir and NiAl, derived from measurements (three are those of functionals that match molecular beams, one of them RPBE), the mean absolute error was 0.41 eV (46% of the mean size) in rev-vdW-DF2, 0.50 (55%) in r²SCAN+rVV10, 0.35 (39%) in optB88-vdW and 0.16 (18%) in RPBE. On average rev-vdW-DF2 put the 7 from the gas 0.56 eV (77%) too low, the 5 splittings on the surface 0.29 eV (31%) too low and the 3 recombinations 0.28 eV (22%) too high. In rev-vdW-DF2, 29 differences between them of over 0.2 eV (0.87 on average) were 58% off, and 86% had the right sign. So rev-vdW-DF2 missed our pass mark (0.2 eV and 25%, with differences under 50% off and 85% right in sign). RPBE met it. Trends between faces are barely tested. No measured case had a halogen, a precursor or a large ligand, or was on Mo or a silicide."], "members": [{"member": "Mo(110)", "rev-vdW-DF2": 0.44, "r²SCAN+rVV10": 0.47, "optB88-vdW": 0.41, "RPBE": 0.44}, {"member": "W(110)", "rev-vdW-DF2": 0.46, "r²SCAN+rVV10": 0.51, "optB88-vdW": 0.42, "RPBE": 0.41}], "agreement": {"margin": 0.05, "all methods but RPBE": {"on_each_member's_sign": {"agree": 2, "disagree": 0}, "on_each_pair's_order": {"agree": 0, "disagree": 0, "too_close_to_tell": 1}}, "all methods": {"on_each_member's_sign": {"agree": 2, "disagree": 0}, "on_each_pair's_order": {"agree": 0, "disagree": 0, "too_close_to_tell": 1}}, "r²SCAN+rVV10 against rev-vdW-DF2": {"on_each_member's_sign": {"agree": 2, "disagree": 0}, "on_each_pair's_order": {"agree": 0, "disagree": 0, "too_close_to_tell": 1}, "mean_difference": 0.04, "mean_absolute_difference_as_percent_of_the_mean_size": 8.9, "mean_absolute_difference_in_changes_between_members_as_percent_of_their_mean_size": null}, "optB88-vdW against rev-vdW-DF2": {"on_each_member's_sign": {"agree": 2, "disagree": 0}, "on_each_pair's_order": {"agree": 0, "disagree": 0, "too_close_to_tell": 1}, "mean_difference": -0.035, "mean_absolute_difference_as_percent_of_the_mean_size": 7.8, "mean_absolute_difference_in_changes_between_members_as_percent_of_their_mean_size": null}, "RPBE against rev-vdW-DF2": {"on_each_member's_sign": {"agree": 2, "disagree": 0}, "on_each_pair's_order": {"agree": 0, "disagree": 0, "too_close_to_tell": 1}, "mean_difference": -0.025, "mean_absolute_difference_as_percent_of_the_mean_size": 5.6, "mean_absolute_difference_in_changes_between_members_as_percent_of_their_mean_size": null}}}]}